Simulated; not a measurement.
{"material": "amorphous Si₆₇La₁₉Al₁₄ oxynitride with 30% N", "nominal_atomic_percent": {"Al": 5.39, "La": 7.32, "N": 18.44, "O": 43.03, "Si": 25.81}, "how_its_cells_were_made": "The learned potential PET-MAD-S 1.6 cooled 6 melts of about 100 atoms (starting temperature 3700 to 4200 K) at 81 to 93 K/ps, with its pressure corrected to DFT's, to 45% of their starting temperature, and then to 300 K in a few ps. VASP, in r²SCAN+rVV10 without spin, then relaxed each glass's atoms and volume at 0 K. Springs kept the hot anions from pairing. So fast a quench leaves more disorder than a real glass has, and the composition may really crystallise or unmix.", "cell": "Number 1 of 6. One cell's values scatter about the glass's.", "atoms_in_the_cell": {"Al": 5, "La": 7, "N": 18, "O": 43, "Si": 26}, "structure": {"method": "A learned potential's quench, last relaxed in r²SCAN+rVV10 by our DFT code.", "cubic_cell_side_angstrom": 10.85, "positions_angstrom": {"Al": [[7.62, 7.43, 4.64], [4.25, 7.68, 0.69], [8.59, 5.4, 6.84], [6.85, 3.64, 8.84], [10.19, 9.03, 5.89]], "La": [[3.34, 5.59, 9.37], [5.29, 4.83, 5.66], [2.9, 4.45, 2.33], [10.6, 6.2, 3.82], [6.2, 7.6, 8.18], [1.79, 1.38, 10.21], [9.18, 0.9, 7.33]], "N": [[4.11, 0.98, 7.99], [3.8, 8.42, 2.6], [9.64, 4.73, 10.31], [10.83, 8.78, 10.28], [10.84, 2.65, 8.76], [2.25, 1.25, 4.47], [6.94, 3.47, 4.37], [8.76, 10.51, 9.42], [10.4, 6.55, 1.33], [2.34, 9.97, 9.23], [2.71, 10.09, 6.42], [8.09, 2.37, 9.55], [2.74, 3.19, 8.76], [1.38, 2.21, 6.56], [7.34, 6.22, 0.36], [10.68, 1.2, 2.96], [1.75, 2.27, 1.71], [0.89, 7.69, 6.13]], "O": [[0.27, 10.63, 6.29], [6.24, 4.49, 2.01], [3.49, 7.7, 5.3], [6.89, 0.5, 7.04], [9.97, 6.18, 7.55], [4.89, 7.65, 9.92], [7.66, 5.32, 8.63], [9.3, 4.76, 5.2], [1.36, 4.99, 7.43], [7.25, 6.42, 6.09], [9.61, 9.05, 7.57], [6.12, 8.09, 1.65], [1.51, 7.22, 8.7], [6.15, 0.5, 9.6], [10.24, 2.18, 0.36], [2.3, 10.64, 2.08], [7.61, 0.41, 0.82], [5.47, 3.24, 7.83], [1.8, 4.08, 4.4], [8.65, 7.55, 9.45], [2.07, 6.61, 3.23], [10.57, 4.09, 2.05], [1.5, 4.82, 0.2], [4.7, 6.04, 7.61], [8.01, 3.63, 6.87], [3.68, 3.1, 6.14], [5.99, 2.05, 2.01], [9.3, 7.77, 4.99], [9.3, 10.3, 4.86], [9.25, 2.07, 5.09], [8.78, 8.54, 1.28], [7.93, 6.72, 3.05], [0.59, 8.79, 2.08], [4.95, 9.61, 7.93], [1.72, 9.26, 4.2], [5.69, 10.47, 2.59], [4.59, 5.96, 3.72], [2.52, 7.9, 0.18], [4.43, 3.34, 3.6], [4.47, 5.88, 0.85], [7.95, 0.88, 3.26], [5.77, 4.26, 10.18], [6.21, 8.46, 4.29]], "Si": [[2.21, 8.64, 5.66], [9.65, 3.04, 9.89], [8.33, 3.42, 5.23], [10.39, 8.17, 0.99], [1.63, 8.53, 9.8], [2.09, 9.13, 2.63], [1.63, 1.05, 2.91], [9.35, 0.79, 4.01], [7.67, 7.37, 1.6], [6.82, 0.7, 2.16], [8.48, 5.97, 9.94], [1.25, 3.34, 7.87], [2.31, 2.82, 5.22], [5.5, 8.93, 2.95], [0.67, 6.54, 7.4], [5.95, 3.28, 3.06], [10.82, 5.12, 0.67], [5.98, 5.19, 0.62], [3.98, 2.63, 7.73], [1.63, 0.56, 5.96], [7.7, 0.73, 10.1], [9.46, 9.02, 9.19], [0.04, 2.49, 1.83], [3.39, 10.26, 7.96], [5.7, 0.29, 8.06], [3.51, 7.1, 3.79]]}}, "density": {"method": "The volume that VASP's r²SCAN+rVV10 gave after the learned potential's quench.", "known_error": "It was 4% from the measured density (root mean square) in 45 oxide glasses and dense films.", "g_per_cm3": 3.61}, "thermal_conductivity": {"method": "Calculated by the harmonic theory of Allen and Feldman, in r²SCAN+rVV10 without spin, by our plane-wave PAW DFT code. That relaxed the cell's atoms again at its volume, to 0.003 eV/Å, and found its force constants by perturbation theory, at 500 eV and Γ. They were interpolated to 4×4×4 wavevectors, with the long-ranged forces of the Born charges. A mode's diffusivity sums its couplings to the others by the heat flux, and we gave that sum's delta function a Gaussian's standard deviation of 1.5 meV, which is four spacings of the lower half of the modes. The modes have Bose–Einstein statistics, and the structure is frozen at every temperature. Anharmonicity, the long free paths of sound waves, any electrons' heat and a film's interfaces are left out.", "known_error": "It usually reads low, and it failed its check on films. For about 55 bulk oxide glasses at room temperature, it gave a median 0.8 of the measured value, and 0.65 to 1.1 for eight in ten. About a quarter of those were measured as diffusivities, which we multiplied by our own heat capacities. For 19 oxide and nitride films the median was 0.8 too, but that range was 0.5 to 1.6, and it predicted the changes between one laboratory's films no better than assuming none. In–Zn and In–Ga–Zn oxides read 0.45 to 0.75, and no oxide of Hf or Zr could be checked. Other temperatures are nearly unchecked, and the cold values can be much lower still, as Si₃N₄'s was at 100 K.", "at_300_k_w_per_m_k": 0.923, "along_x_y_and_z_at_300_k_w_per_m_k": [0.875, 0.97, 0.924], "by_temperature_w_per_m_k": {"100 K": 0.399, "150 K": 0.594, "200 K": 0.739, "250 K": 0.845, "300 K": 0.923, "400 K": 1.03, "500 K": 1.09, "600 K": 1.13}}, "dielectric_response": {"method": "Perturbation theory in r²SCAN+rVV10 by our DFT code, on a shifted 2×2×2 mesh, with the ions' part from the harmonic modes at Γ. One soft mode can dominate that part in a cell.", "known_error": "These weren't themselves checked against measurements. In 356 oxide cells both constants were a median 2% above those of a method in VASP, whose static constant erred by about 25% against measured oxides. That one was 1.6 to 1.8 times too high for five of nine films with much La or Zr, and only 0.4 to 0.6 of the four highest measured constants, those of Nb₂O₅, SrTa₂O₆, LaLuO₃ and a bismuth borate.", "electronic_dielectric_constant": 3.23, "static_dielectric_constant": 9.43, "mean_born_charges_e": {"Al": 2.91, "La": 3.94, "N": -2.31, "O": -1.97, "Si": 3.24}}, "run_times": ["r²SCAN+rVV10 relaxation, perturbation theory with a field and Allen–Feldman sums in our DFT code (99 atoms): 451 s on 16 vCPUs (AMD EPYC)."]}